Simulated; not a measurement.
{"formula": "MgHg2Se2S", "space_group": "Cmc2_1", "property": "Seebeck coefficient against doping and temperature", "of": {"carriers": "holes"}, "method": {"name": "Boltzmann equation at a constant relaxation time, on HSE06's bands with spin–orbit coupling, as our own script fitted them to its levels and r²SCAN's", "program": "The DFT code and BoltzTraP2 26.3.1", "known_error": "In our tests on 16 doped crystals with gaps under 1 eV in r²SCAN, it missed 66 measured coefficients by 20 μV/K in the median, and nine in ten by under 70."}, "notes": ["BoltzTraP2 interpolated the bands from 128 k-points that symmetry leaves distinct, and misses further points near the edges by about 1 meV.", "Each mass is that of one parabolic band with as many holes and the same conductivity or Seebeck coefficient.", "The values without an axis are for grains of all orientations side by side.", "While one sign of carrier conducts, the coefficient depends on how the relaxation time changes with energy, and not on its length. The second set of values has scattering in proportion to the density of states, which in doped crystals missed measurements by more, nearly always falling short, and sometimes had the wrong sign.", "Doping only moves the Fermi level in the static crystal's bands, which is crude at 10²¹ per cm³. Phonon drag and polarons are left out, and whether the crystal can be so doped or so heated isn't calculated.", "The remaining notes are on the crystal's structure and ground state.", "Without spin–orbit coupling, a narrow gap in r²SCAN+rVV10 of a compound of Sb, Te, Hg or Tl can be too wide as well as too narrow."], "caution": "Some of these results are doubtful; see the notes after them.", "values": {"net_doping_per_cm3": [1e+18, 1e+19, 1e+20, 1e+21], "seebeck_coefficient_microvolt_per_K": {"300 K": [485, 296, 145, 49], "600 K": [618, 421, 237, 98], "900 K": [687, 492, 300, 138]}, "seebeck_coefficient_with_scattering_by_density_of_states_microvolt_per_K": {"300 K": [376, 191, 74, 6], "600 K": [513, 318, 147, 31], "900 K": [504, 391, 205, 61]}, "seebeck_coefficient_by_axis_microvolt_per_K": {"a": {"300 K": [453, 264, 124, 35], "600 K": [588, 392, 212, 76], "900 K": [657, 462, 272, 114]}, "b": {"300 K": [510, 319, 157, 50], "600 K": [630, 433, 245, 94], "900 K": [690, 494, 300, 129]}, "c": {"300 K": [528, 334, 160, 62], "600 K": [645, 448, 259, 121], "900 K": [717, 523, 330, 166]}}, "conductivity_over_relaxation_time_1e18_per_ohm_m_s": {"300 K": [0.03, 0.29, 2.5, 20], "600 K": [0.024, 0.24, 2.3, 19], "900 K": [0.021, 0.21, 2.0, 17]}, "conductivity_over_relaxation_time_by_axis_1e18_per_ohm_m_s": {"a": {"300 K": [0.046, 0.43, 3.0, 18], "600 K": [0.029, 0.28, 2.5, 16], "900 K": [0.021, 0.21, 2.0, 14]}, "b": {"300 K": [0.027, 0.26, 2.6, 23], "600 K": [0.025, 0.25, 2.4, 21], "900 K": [0.022, 0.22, 2.2, 19]}, "c": {"300 K": [0.019, 0.19, 2.0, 19], "600 K": [0.02, 0.2, 2.0, 19], "900 K": [0.019, 0.19, 1.9, 19]}}, "undoped_seebeck_coefficient_microvolt_per_K": {"900 K": -552}, "undoped_seebeck_coefficient_with_scattering_by_density_of_states_microvolt_per_K": {"900 K": -672}, "undoped_seebeck_coefficient_by_axis_microvolt_per_K": {"a": {"900 K": -557}, "b": {"900 K": -538}, "c": {"900 K": -563}}, "undoped_conductivity_over_relaxation_time_1e18_per_ohm_m_s": {"900 K": 0.0029}, "undoped_conductivity_over_relaxation_time_by_axis_1e18_per_ohm_m_s": {"a": {"900 K": 0.003}, "b": {"900 K": 0.0029}, "c": {"900 K": 0.0029}}, "undoped_carriers_of_each_sign_per_cm3": {"900 K": 1.5e+16}, "fermi_level_below_the_valence_band_top_eV": {"300 K": [-0.08, -0.01, 0.07, 0.25], "600 K": [-0.23, -0.11, 0.02, 0.23], "900 K": [-0.41, -0.23, -0.04, 0.2]}, "conductivity_mass_in_electron_masses": {"300 K": [0.92, 0.96, 1.1, 1.4], "600 K": [1.2, 1.2, 1.2, 1.5], "900 K": [1.3, 1.3, 1.4, 1.6]}, "seebeck_mass_in_electron_masses": {"300 K": [0.94, 0.98, 1.3, 1.7], "600 K": [1.3, 1.3, 1.4, 1.8], "900 K": [1.5, 1.5, 1.6, 1.8]}, "highest_power_factor_over_relaxation_time_1e10_W_per_m_K2_s": {"300 K": 5.8, "600 K": 18, "900 K": 33}, "doping_at_that_power_factor_per_cm3": {"300 K": 3e+20, "600 K": 7e+20, "900 K": 1e+21}, "seebeck_coefficient_at_that_power_factor_microvolt_per_K": {"300 K": 95, "600 K": 112, "900 K": 138}, "with_a_coefficient_of_at_least_100_microvolt_per_K": {"highest_power_factor_over_relaxation_time_1e10_W_per_m_K2_s": {"300 K": 5.8}, "doping_at_that_power_factor_per_cm3": {"300 K": 2e+20}, "seebeck_coefficient_at_that_power_factor_microvolt_per_K": {"300 K": 100}}, "gap_of_these_bands_eV": 1.21}, "structure": {"cell": {"a": 12.689, "b": 7.304, "c": 6.915}, "sites": [["Mg", "4a", 0, 0.1529, 0], ["Hg", "8b", 0.1619, 0.3232, 0.4789], ["Se", "8b", 0.1591, 0.3288, 0.8652], ["S", "4a", 0, 0.1498, 0.3524]], "relaxed_in": "r²SCAN+rVV10", "starting_structure": "a calculated one from the Alexandria database"}, "ground_state": {"method": "r²SCAN+rVV10", "program": "dft", "energy_above_hull_meV_per_atom": 85, "magnetic_order": "none"}, "notes_on_the_results": {"notes": ["The bands are r²SCAN's, corrected by a fit to HSE06's own levels at 38 k-points. Near the edges the fit misses a point that is left out of it by about 4 meV, on average.", "The bands have a gap of 1.21 eV, against a gap of 0.76 eV in r²SCAN with spin–orbit coupling.", "Within 0.3 eV of their top, the valence bands have maxima at Γ (one valley) and at Γ (one valley, 0.06 eV lower).", "At 900 K and light doping, the undoped crystal's own electrons and holes shrink the second set's values, which then hang on the gap.", "The undoped values hang on the gap, and the coefficient above all on the assumption that electrons and holes have the same relaxation time. At 900 K they hold only for a perfect crystal, since a real one's defects can outnumber so few carriers. At 300 and 600 K the gap is too wide for the sums to give them.", "The highest power factor is sought among the dopings of 10¹⁷ to 10²¹ per cm³ that give the coefficient the carriers' own sign, and leave the Fermi level within 0.5 eV of the gap. At 900 K it is still rising at one of those limits. At 300 K its coefficient is under 100 μV/K in size, so the carriers' own conduction of heat would leave a poor thermoelectric."]}, "run_times": {"this_property": ["r²SCAN single point, 2 runs (12 atoms): 12 s (36 k-points) and 21 s (120 k-points) on 4 vCPUs.", "r²SCAN single point with band energies, 2 runs (12 atoms, 72 k-points): 14 s (bands at 4 k-points) and 34 s (bands at 84 k-points) on 4 vCPUs (AMD EPYC).", "r²SCAN+SOC single point with band energies, 6 runs (12 atoms, 72 k-points): from 26 s (bands at 25 k-points) to 67 s (bands at 62 k-points) on 16 vCPUs, summing to 3.5 min.", "Gaussian-process model of a hybrid's correction to the bands, 3 runs: 1 to 2 s each on 4 vCPUs (Intel Xeon), summing to 4 s.", "HSE06+SOC single point with band energies, 5 runs (12 atoms, 3×3×3 k-mesh, bands at 6 k-points, light settings): 2.7 to 3.1 min each on 32 vCPUs (AMD EPYC), summing to 14 min.", "BoltzTraP2, band interpolation and Boltzmann transport (12 atoms, 14 bands, 128 irreducible k-points): 7 s on 4 vCPUs (Intel Xeon).", "BoltzTraP2, band interpolation and search for valleys (12 atoms, 14 bands, 128 irreducible k-points): 6 s on 4 vCPUs (Intel Xeon).", "Together these used 8.7 vCPU-hours."]}}